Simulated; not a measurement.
{"formula": "BiAsO4", "space_group": "I4_1/a", "property": "lattice thermal conductivity", "of": {"temperature_K": 600}, "method": {"name": "the phonons' Boltzmann equation with three-phonon, four-phonon and isotope scattering, and wave-like tunnelling between branches, on forces from r²SCAN", "program": "The DFT code, phono3py 4.13 and FourPhonon 1.3, with our own scripts for the force constants", "known_error": "In our test of r²SCAN near 300 K on 7 crystals with such strongly damped phonons, it was typically a factor of 1.4 from the measured value, and mostly too low."}, "notes": ["The crystal is taken as perfectly ordered, and any mixing of its elements on one kind of site, as in a solid solution, would usually lower the conductivity, and greatly if their masses differ widely.", "The conductivity is a mean over directions, for the perfect lattice as it is at 0 K, whether or not that survives to this temperature.", "The force constants were fitted to the forces in 118 randomly displaced supercells, with Born charges found by perturbation theory with r²SCAN.", "The strongest bonds set the cubic forces' share, which says little of a loosely held atom.", "The carriers' medians are weighted by the heat that each mode carries, and that of the free path needn't be the product of the other two. These medians follow whichever modes still carry the heat, so more scattering can raise them.", "Branches are counted from the lowest at each wavevector.", "The phonons' mesh has 810 wavevectors, and a listed mode's share of the heat is that of all its equivalent wavevectors together. The modes nearest Γ also stand for the longer waves that the mesh misses, so their shares, and those of the lowest frequencies, depend on the mesh. The four-phonon rates are sampled at random, so the lifetime and share of a mode that is scattered mostly that way can be far off.", "Tunnelling between branches is in the conductivity, and is left out of the shares of the heat and of the medians.", "The grains' walls are taken to scatter every phonon. The values by axis within one grain have the bulk crystal's tunnelling.", "Wavevectors q are in the reciprocal axes of the conventional cell.", "The vibrations are calculated without spin–orbit coupling, which can shift them with such heavy atoms.", "The remaining notes are on the crystal's structure and ground state.", "With spin–orbit coupling a gap in r²SCAN is usually too narrow, so it needn't be nearer the real one than the gap without."], "caution": "Some of these results are doubtful; see the notes after them.", "values": {"conductivity_W_per_m_K": 1.5, "conductivity_by_axis_W_per_m_K": {"a": 1.6, "b": 1.6, "c": 1.2}, "isotopically_pure_conductivity_W_per_m_K": 1.5, "conductivity_in_100_nm_grains_W_per_m_K": 1.4, "conductivity_by_axis_within_one_100_nm_grain_W_per_m_K": {"a": 1.5, "b": 1.5, "c": 1.1}, "frequency_below_which_heat_is_carried_in_100_nm_grains_cm-1": {"50%": 100, "90%": 412}, "percent_of_heat_by_the_lowest_three_branches_in_100_nm_grains": 43, "lattice_thermal_diffusivity_mm2_per_s": 0.5, "isochoric_heat_capacity_MJ_per_m3_K": 3.01, "heat_carriers": {"median_free_path_nm": 1.6, "median_speed_km_per_s": 1.9, "median_lifetime_ps": 1.2, "percent_of_heat_capacity_that_carries_half_the_heat": 4.4}, "frequency_below_which_heat_is_carried_cm-1": {"50%": 84, "90%": 401}, "percent_of_heat_by_frequency_cm-1": {"0 to 50": 38, "50 to 100": 16, "100 to 150": 10, "150 to 200": 6, "200 to 250": 5, "250 to 300": 4, "300 to 350": 5, "350 to 400": 5, "400 to 450": 4, "450 to 500": 1, "over 500": 5}, "percent_of_heat_by_branch": {"1": 16, "2": 17, "3": 15, "4": 3, "5": 4, "6": 4, "7 to 36": 41}, "modes_that_carry_the_most_heat": [{"branch": 2, "at": "q = (1/9, 0, 0)", "equivalent_wavevectors": 4, "frequency_cm-1": 21, "speed_km_per_s": 4.0, "lifetime_ps": 8.8, "percent_of_heat": 4.0}, {"branch": 1, "at": "q = (1/9, 1/9, 0)", "equivalent_wavevectors": 4, "frequency_cm-1": 21, "speed_km_per_s": 3.3, "lifetime_ps": 14, "percent_of_heat": 3.6}, {"branch": 3, "at": "q = (1/9, 0, 0)", "equivalent_wavevectors": 4, "frequency_cm-1": 39, "speed_km_per_s": 5.3, "lifetime_ps": 4.4, "percent_of_heat": 3.4}, {"branch": 1, "at": "q = (1/9, 0, 1/5)", "equivalent_wavevectors": 8, "frequency_cm-1": 21, "speed_km_per_s": 2.3, "lifetime_ps": 9.7, "percent_of_heat": 2.2}, {"branch": 3, "at": "q = (0, 0, 1/5)", "equivalent_wavevectors": 2, "frequency_cm-1": 28, "speed_km_per_s": 4.8, "lifetime_ps": 9.4, "percent_of_heat": 2.1}, {"branch": 3, "at": "q = (1/9, 0, 1/5)", "equivalent_wavevectors": 8, "frequency_cm-1": 46, "speed_km_per_s": 4.5, "lifetime_ps": 2.3, "percent_of_heat": 2.1}, {"branch": 1, "at": "q = (1/9, 1/9, 1/5)", "equivalent_wavevectors": 8, "frequency_cm-1": 24, "speed_km_per_s": 2.4, "lifetime_ps": 9.4, "percent_of_heat": 2.0}, {"branch": 2, "at": "q = (1/9, 0, 1/5)", "equivalent_wavevectors": 8, "frequency_cm-1": 26, "speed_km_per_s": 2.7, "lifetime_ps": 6.3, "percent_of_heat": 2.0}], "heat_capacity_weighted_anharmonic_linewidth_percent_of_frequency": 5.6, "cubic_forces_at_classical_thermal_displacements_percent_of_harmonic": 20, "four_phonon_percent_of_heat_carrying_phonons_scattering": 24, "tunnelling_percent_of_conductivity": 34}, "structure": {"origin_choice": 2, "cell": {"a": 5.096, "c": 11.702}, "sites": [["Bi", "4a", 0, 0.25, 0.125], ["As", "4b", 0, 0.25, 0.625], ["O", "16f", 0.14, 0.0044, 0.7023]], "relaxed_in": "r²SCAN", "starting_structure": "a calculated one from the Materials Project"}, "ground_state": {"method": "r²SCAN", "program": "dft", "energy_above_hull_meV_per_atom": 0, "magnetic_order": "none"}, "notes_on_the_results": {"notes": ["The conductivity would be 23% higher without four-phonon scattering, and unchanged in the relaxation-time approximation.", "Our own correction for the longest sound waves, which phono3py's mesh samples poorly, gives 7% of the conductivity.", "Tunnelling isn't calculated again for the mean values without four-phonon scattering, with one isotope of each element and in grains, but is held at 0.50 W/(m K).", "By the fitted force constants, the lowest optical mode at Γ is 79 cm⁻¹, moving the atoms mostly perpendicular to c, with 96% of its kinetic energy on Bi; and the lowest mode of the waves that double the cell, at the zone-boundary point q = (0, 0, 1), is 44 cm⁻¹, moving the atoms mostly perpendicular to c, with 91% of its kinetic energy on Bi.", "At 600 K its phonons are strongly damped. Heat then also shifts their frequencies, which is left out, and can change the value by a third or more.", "A separate calculation of its harmonic spectrum, by frozen waves, found no imaginary mode at its own wavevectors.", "The remaining notes are on the crystal's structure and ground state.", "Without spin–orbit coupling, a wide gap in r²SCAN of an oxide of Bi is typically within about 10% of the measured edge of absorption."]}, "run_times": {"this_property": ["Drawing of randomly displaced supercells: 2 s on 4 vCPUs (AMD EPYC).", "r²SCAN single point, 44 runs: from 9 s (36 atoms, 18 k-points) to 21 s (60 atoms, 2×2×2 k-mesh) on 16 vCPUs (AMD EPYC), summing to 9.2 min.", "r²SCAN single point, 78 runs: from 15 s (48 atoms, 4 k-points) to 35 s (48 atoms, 2×2×2 k-mesh) on 4 vCPUs (AMD EPYC), summing to 30 min.", "r²SCAN DFPT permittivity and Born charges with their ground state (12 atoms, 75 k-points, further k-points of its own for the field's response): 10 s on 16 vCPUs (AMD EPYC).", "phono3py and FourPhonon, phonon Boltzmann transport with three-phonon scattering and randomly sampled four-phonon processes, after a fit of force constants to given forces (12 atoms, 810 three-phonon q-points): 4.0 min on 16 vCPUs (AMD EPYC).", "Together these used 5.6 vCPU-hours."]}}